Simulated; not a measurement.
{"formula": "PbTe", "space_group": "Fm-3m", "property": "lattice thermal conductivity", "of": {"temperature_K": 300}, "method": {"name": "the phonons' Boltzmann equation with three-phonon, four-phonon and isotope scattering, and wave-like tunnelling between branches, on forces from r²SCAN+rVV10", "program": "The DFT code, phono3py 4.13 and FourPhonon 1.3, with our own scripts for the force constants", "known_error": "In our test of r²SCAN near 300 K on 7 crystals with such strongly damped phonons, it was typically a factor of 1.4 from the measured value, and mostly too low."}, "notes": ["The conductivity is a mean over directions, for the perfect lattice as it is at 0 K, whether or not that survives to this temperature.", "The force constants were fitted to the forces in 72 randomly displaced supercells, with Born charges found by perturbation theory with r²SCAN.", "The strongest bonds set the cubic forces' share, which says little of a loosely held atom.", "The carriers' medians are weighted by the heat that each mode carries, and that of the free path needn't be the product of the other two. These medians follow whichever modes still carry the heat, so more scattering can raise them.", "Branches are counted from the lowest at each wavevector.", "The phonons' mesh has 9,261 wavevectors, and a listed mode's share of the heat is that of all its equivalent wavevectors together. The modes nearest Γ also stand for the longer waves that the mesh misses, so their shares, and those of the lowest frequencies, depend on the mesh. The four-phonon rates are sampled at random, so the lifetime and share of a mode that is scattered mostly that way can be far off.", "Tunnelling between branches is in the conductivity, and is left out of the shares of the heat and of the medians.", "The grains' walls are taken to scatter every phonon.", "Wavevectors q are in the reciprocal axes of the conventional cell.", "The vibrations are calculated without spin–orbit coupling, which can shift them with such heavy atoms.", "The remaining notes are on the crystal's structure and ground state.", "The ground state's two gaps alone don't show whether spin–orbit coupling has inverted the bands.", "Without spin–orbit coupling, the gap in r²SCAN+rVV10 of a compound of Pb, Bi or Po can be far wider than the real one, as it is in PbTe and Bi₂Te₃.", "With spin–orbit coupling a gap in r²SCAN+rVV10 is usually too narrow, unless the bands are inverted, so it needn't be nearer the real one than the gap without."], "caution": "Some of these results are doubtful; see the notes after them.", "structure": {"cell": {"a": 6.491}, "sites": [["Pb", "4a", 0, 0, 0], ["Te", "4b", 0.5, 0.5, 0.5]], "relaxed_in": "r²SCAN+rVV10", "starting_structure": "a calculated one from the Materials Project"}, "values": {"conductivity_W_per_m_K": 1.8, "isotopically_pure_conductivity_W_per_m_K": 1.8, "conductivity_in_100_nm_grains_W_per_m_K": 1.6, "frequency_below_which_heat_is_carried_in_100_nm_grains_cm-1": {"50%": 44, "90%": 87}, "percent_of_heat_by_the_lowest_three_branches_in_100_nm_grains": 73, "lattice_thermal_diffusivity_mm2_per_s": 1.5, "isochoric_heat_capacity_MJ_per_m3_K": 1.2, "heat_carriers": {"median_free_path_nm": 5.1, "median_speed_km_per_s": 1.5, "median_lifetime_ps": 3.2, "percent_of_heat_capacity_that_carries_half_the_heat": 13}, "frequency_below_which_heat_is_carried_cm-1": {"50%": 41, "90%": 86}, "percent_of_heat_by_frequency_cm-1": {"0 to 10": 4, "10 to 20": 11, "20 to 30": 13, "30 to 40": 19, "40 to 50": 15, "50 to 60": 7, "60 to 70": 6, "70 to 80": 9, "80 to 90": 9, "90 to 100": 5, "over 100": 2}, "percent_of_heat_by_branch": {"1": 28, "2": 21, "3": 27, "4": 10, "5": 9, "6": 5}, "modes_that_carry_the_most_heat": [{"branch": 3, "at": "q = (1/21, 1/21, 1/21)", "equivalent_wavevectors": 8, "frequency_cm-1": 12, "speed_km_per_s": 2.8, "lifetime_ps": 97, "percent_of_heat": 4.1}, {"branch": 1, "at": "q = (2/21, 0, 0)", "equivalent_wavevectors": 6, "frequency_cm-1": 6, "speed_km_per_s": 1.2, "lifetime_ps": 170, "percent_of_heat": 1.0}, {"branch": 2, "at": "q = (2/21, 0, 0)", "equivalent_wavevectors": 6, "frequency_cm-1": 6, "speed_km_per_s": 1.2, "lifetime_ps": 170, "percent_of_heat": 1.0}, {"branch": 3, "at": "q = (2/21, 2/21, 0)", "equivalent_wavevectors": 12, "frequency_cm-1": 21, "speed_km_per_s": 3.0, "lifetime_ps": 16, "percent_of_heat": 0.9}, {"branch": 2, "at": "q = (1/7, 1/21, 1/21)", "equivalent_wavevectors": 24, "frequency_cm-1": 13, "speed_km_per_s": 1.9, "lifetime_ps": 19, "percent_of_heat": 0.8}, {"branch": 3, "at": "q = (1/7, 1/21, 1/21)", "equivalent_wavevectors": 24, "frequency_cm-1": 27, "speed_km_per_s": 3.3, "lifetime_ps": 6.4, "percent_of_heat": 0.8}, {"branch": 1, "at": "q = (5/21, 1/7, 1/21)", "equivalent_wavevectors": 48, "frequency_cm-1": 18, "speed_km_per_s": 1.6, "lifetime_ps": 16, "percent_of_heat": 0.8}, {"branch": 1, "at": "q = (2/21, 2/21, 0)", "equivalent_wavevectors": 12, "frequency_cm-1": 9, "speed_km_per_s": 1.1, "lifetime_ps": 94, "percent_of_heat": 0.8}], "heat_capacity_weighted_anharmonic_linewidth_percent_of_frequency": 4.9, "cubic_forces_at_classical_thermal_displacements_percent_of_harmonic": 27, "four_phonon_percent_of_heat_carrying_phonons_scattering": 21, "tunnelling_percent_of_conductivity": 5}, "measured": ["The measured thermal conductivity of the lattice is 2.5 W/(m K), at 300 K (quoted by Toher et al., arXiv:1407.7789, 2014).", "Defects scatter too, so a real sample's value tends to lie below a perfect crystal's.", "Measured: thermal conductivity 2.5 W/(m K) (300 K).", "Measured: thermal conductivity 2.4 W/(m K) (300 K, bulk, approximate)."], "ground_state": {"method": "r²SCAN+rVV10", "program": "dft", "energy_above_hull_meV_per_atom": 0, "magnetic_order": "none"}, "notes_on_the_results": {"notes": ["The conductivity would be 35% higher without four-phonon scattering, and 10% lower in the relaxation-time approximation.", "Our own correction for the longest sound waves, which phono3py's mesh samples poorly, gives 4% of the conductivity.", "Tunnelling isn't calculated again for the mean values without four-phonon scattering, with one isotope of each element and in grains, but is held at 0.09 W/(m K).", "By the fitted force constants, the lowest optical mode at Γ is 39 cm⁻¹, with 62% of its kinetic energy on Te and 38% on Pb; and the lowest mode of the waves that double the cell, at X, is 25 cm⁻¹, moving the atoms mostly across the wavevector, with 85% of its kinetic energy on Pb and 15% on Te. Under 40 cm⁻¹ the fit can be off by tens of cm⁻¹, and can hide a weak instability.", "At 300 K its phonons are strongly damped. Heat then also shifts their frequencies, which is left out, and can change the value by a third or more.", "A separate calculation of its harmonic spectrum, by frozen waves, found no imaginary mode at its own wavevectors.", "The remaining notes are on the crystal's structure and ground state.", "The crystal's relaxation moved far from the starting structure.", "The crystal's relaxation began in space group Pnma with 8 atoms in the primitive cell, and ended within 0.03 Å of the higher symmetry of space group Fm-3m."]}, "run_times": {"this_property": ["Drawing of randomly displaced supercells: 1 s on 4 vCPUs (AMD EPYC).", "r²SCAN+rVV10 single point, 76 runs: from 9 s (30 atoms, 6 k-points) to 36 s (32 atoms, 24 k-points) on 16 vCPUs (AMD EPYC), summing to 20 min.", "r²SCAN DFPT permittivity and Born charges with their ground state (2 atoms, 7×7×7 k-mesh, 11×11×11 k-mesh for the density and further k-points of its own for the field's response): 34 s on 4 vCPUs (AMD EPYC).", "phono3py and FourPhonon, phonon Boltzmann transport with three-phonon scattering and randomly sampled four-phonon processes, after a fit of force constants to given forces (2 atoms, 9,261 three-phonon q-points): 1.9 min on 16 vCPUs (Intel Xeon).", "Together these used 6.0 vCPU-hours."]}}